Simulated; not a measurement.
{"formula": "NpPd2Si2", "space_group": "I4/mmm", "property": "a calculation that gave no result", "of": {"calculation": "a slab", "settings": {"faces": 3, "most_electrons": 2100, "hybrid_electrons": 1200, "states": true, "thickness": 12, "hybrid": false}, "face": "(0 0 1)", "cut": "2 of 3"}, "method": {"name": "a slab, for the crystal as relaxed in r²SCAN", "program": "dft"}, "notes": ["The remaining notes are on the crystal's structure and ground state.", "A partly filled 5f shell has several states in r²SCAN, and a calculation can end in one that is up to 0.1 eV per atom above the lowest, with another gap and another ranking of the magnetic orders. In our tests, r²SCAN's volumes for metals with moments on uranium, plutonium or americium ran from 6% too small to 15% too large.", "The ground state's moments on neptunium are the spins alone, without the orbital moments that spin–orbit coupling brings. The real moments on neptunium, and their order, may be quite different, and in many such metals they vanish.", "DFT can miss strong correlation in the 5f bands of neptunium, so the real states at the Fermi level may be quite different.", "r²SCAN can give a metal moments that are too large, or that the real one lacks, and can choose the wrong order."], "caution": "The crystal's structure or ground state is in some doubt; see the notes after the results.", "structure": {"cell": {"a": 4.161, "c": 10.06}, "sites": [["Np", "2a", 0, 0, 0], ["Pd", "4d", 0, 0.5, 0.25], ["Si", "4e", 0, 0, 0.3836]], "relaxed_in": "r²SCAN", "starting_structure": "a calculated one from the Materials Project"}, "ground_state": {"method": "r²SCAN", "program": "dft", "energy_above_hull_meV_per_atom": 0, "magnetic_order": "antiferromagnetic"}, "notes_on_the_results": {"notes": ["The slab of (0 0 1) gave no values. A run needed more time or memory than it was given.", "The remaining notes are on the crystal's structure and ground state.", "Learned potentials relaxed some other structures of this formula and put them higher, and DFT didn't calculate them, so one may still be lower.", "In its magnetic order, a distortion strains the crystal by up to 0.7%, which is averaged out in the structure that is given."]}, "run_times": {"this_calculation": ["The learned potential PET-OMat, first guess at the structure, which DFT may not use (10 atoms): 9 s on 4 vCPUs (Intel Xeon).", "The learned potential PET-OMat, screening and relaxations of candidate slabs, 4 runs (at most 96 atoms): from 48 s (1 face) to 1.9 min (12 faces) on 16 vCPUs, summing to 4.7 min.", "r²SCAN relaxation in a fixed cell, 3 runs (spin-polarised, cell with vacuum): from 25 min (20 atoms, 45 k-points, 5 steps) to 46 min (40 atoms, 36 k-points, 4 steps) on 16 vCPUs (Intel Xeon), summing to 1.7 h.", "r²SCAN relaxation in a fixed cell, 3 runs (spin-polarised, cell with vacuum): from 26 min (30 atoms, 45 k-points, 4 steps) to 3.9 h (60 atoms, 25 k-points, 5 steps) on 32 vCPUs (AMD EPYC), summing to 7.3 h.", "r²SCAN single point, with its SCF unconverged, 5 runs (spin-polarised): from 19 min (10 atoms, 1,183 k-points) to 33 min (30 atoms, 91 k-points, cell with vacuum) on 16 vCPUs (Intel Xeon), summing to 2.2 h.", "r²SCAN single point, with its SCF unconverged, 4 runs (60 atoms, spin-polarised, cell with vacuum): from 74 min to 2.0 h (both of those: 52 k-points) on 32 vCPUs, summing to 7.0 h.", "r²SCAN single point, 7 runs (spin-polarised): from 10 min (10 atoms, 1,521 k-points) to 30 min (20 atoms, 585 k-points) on 32 vCPUs (AMD EPYC), summing to 2.2 h.", "r²SCAN single point (10 atoms, 1,183 k-points, spin-polarised): 6.3 min on 16 vCPUs (AMD EPYC).", "r²SCAN relaxation in a fixed cell, with its SCF unconverged, 3 runs (spin-polarised, cell with vacuum): from 12 min (30 atoms, 45 k-points) to 1.7 h (60 atoms, 27 k-points) on 16 vCPUs, summing to 2.8 h.", "r²SCAN single point, out of memory, 2 runs (60 atoms, spin-polarised, cell with vacuum): 3 s (49 k-points) and 4 s (52 k-points) on 32 vCPUs (Intel Xeon).", "Together these used 639 vCPU-hours."]}}